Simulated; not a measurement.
{"subject": "A step of wet etching: the In–O bond of In(OH)F(H₂O)–OIn(OH)₂(H₂O), attacked in water by H₃PO₄, with 3 further water molecules", "context": "The cluster is a free molecule that stands for one site of In₂O₃, with no lattice to hold it. A metal starts with at most four neighbours here, fewer than it has in many solids, and so may react far more easily than its film. Its levels include its uptake of water, which is taken to be fast, so they aren't like for like with a nonmetal's. It can take up only the case's own few waters, which it shares with any second metal, so it may still have too few. The etchant is met in hot phosphoric acid. Clusters and etchants are crossed systematically, so this needn't be a workable etch, and one step's rate isn't a film's etch rate.", "cluster_smiles": "[OH][In]([OH])(<-[OH2])[O:2][In:1]([OH])(<-[OH2])[F]", "etchant_smiles": "[OH:3]P(O)(O)=O", "numbered_atoms": "1 is the centre, 2 leaves it, and 3 or an atom like it attacks. Protons on N, O, S and halogens are free to move, so the names are of the starting forms.", "total_charge": 0, "method": {"search": "A learned potential (OrbMol-v2), with a correction for the solvent that we fitted to DFT, searched at random for the complexes, intermediates and saddles, with protons passing directly or by way of the other molecules. It kept only paths on which the named etchant breaks the named bond, though a water may bind the centre too, and which leave the cluster's other bonds whole. So an attack by another of the molecules, on another bond or on a capping group may be faster. It also left out structures with a further bridge to a metal, which can be much lower. Most of that search ran on a quicker network that we taught to copy the potential, which then refined the lowest. A second search tried more of the waters on each metal, and other ways of sharing them and their protons, at the minima and saddles of the likelier paths, and a third did so again at those that then seemed to decide the barrier. DFT converged those that seemed clearly lower, and ωB97M-V chose among them. B3LYP-D4 binds each of a metal's ligands about 10 kJ/mol more weakly than ωB97M-V. That, and its liking for H₃O⁺, were then allowed for in choosing those forms, the paths and the side wells. All structures are closed shells, so no path by way of radicals, or of the solid's own electrons and holes, was searched.", "structures_and_vibrations": "B3LYP-D4 in PySCF, in a C-PCM continuum of water with SMD's radii (but at least 2 Å for metals), then converged the lowest candidates, followed each saddle downhill to both its ends by relaxations in short steps, and gave the vibrations, by differences of its forces. Its basis is def2-SVP on H to F, and def2-TZVP on heavier atoms without the main groups' f functions, with diffuse functions on N, chalcogens and halogens. Every structure, vibration and energy here is from DFT or beyond. ", "energies": "Final energies are single points by PySCF, in the def2-TZVPD basis with density fitting, in SMD's continuum of water at 25 °C, with SMD18's radii for Br and I and at least 2 Å for each metal. Elements past Kr have def2's scalar-relativistic core potentials, and there is no other relativity, no spin–orbit coupling and no counterpoise correction. The second continuum is C-PCM, with 1.2 times the van der Waals radii (1.32 Å for H, and at least 2.4 Å for metals) and no surface tensions. The values in a vacuum are on the same structures. There most ions with two or more negative charges don't bind their last electrons, which only the basis holds in. CCSD(T) is a composite estimate of its basis limit in a vacuum, with ωB97M-V's solvation energy added: Hartree–Fock in quadruple zeta, MP2's correlation extrapolated from triple and quadruple zeta (both by PySCF), and Psi4's DLPNO-CCSD(T) less its local MP2 in triple zeta, with its normal cut-offs, but for a tight one on pairs and looser ones on triples. The bases are jun-cc-pV(n+d)Z for H, B to F and Al to Cl, cc-pwCVnZ for the d block, and aug-cc-pwCVnZ less its highest diffuse shell for the heavier p block, with core potentials from Cu on. The d block's outer cores and the heavier p block's d shells are correlated, and other cores are frozen. On 14 small reactions of ours, the local approximation was 0.014 eV (0.6% of their mean size) from canonical CCSD(T) on average, and at most 0.04 eV (3%), and bound every complex a little too weakly.", "charges_and_bond_orders": "Charges, Wiberg's bond orders (both in intrinsic atomic orbitals) and frontier levels are ωB97M-V's in SMD. Atoms are numbered by their lines in that point's own structure, and angles are in degrees.", "free_energies": "A free energy adds to each method's energy the zero-point and thermal terms of a rigid rotor and harmonic oscillator, with Grimme's free-rotor entropy for soft modes, at 1 mol/L. Each state is the lowest arrangement that was found for it, with no symmetry number or entropy of conformers, so values are for one bond. Changes of conformer and of hydrogen bonds, the moves of protons away from an intermediate's centre or within the reactants' and products' complexes, and a metal's uptake of water are all taken to be fast.", "barriers_and_rates": "The barrier is the largest rise in free energy along the path, from the separate reactants, their complex, or any intermediate that is reached before that rise's top. B3LYP-D4, with estimated thermal terms, judges which minima off the path are so reached. But where such a minimum seemed deep enough to raise the barrier, and its way in lay within about 30 kJ/mol of that top, ωB97M-V at 25 °C settles it for all methods. Every method's barrier is along the path that is lowest by ωB97M-V, which needn't be its own lowest. Rates are Eyring's, with no tunnelling or recrossing. The continuum is that of pure water at 25 °C at every temperature, which is a rough stand-in for a hot or concentrated bath, and its own entropy is counted in the energy. Bringing molecules together costs a gas's entropy here, so a barrier from the separate reactants probably grows too fast with temperature, by roughly 15 kJ/mol in 100 K, and these rates give no reliable activation energy."}, "known_errors": "These calculations missed their check against measurements, in every method. On 31 measured rates of molecules in water, ωB97M-V's barriers are 13 kJ/mol (17%) off on average, which is over a hundredfold in rate. It orders 49 of 53 clearly different pairs of molecules' rates rightly, but its differences are about as far off as the measured ones are large. Against 19 etch rates of Si, Ge and their compounds, each taken as one site's barrier, it's 27 kJ/mol (30%) off, and orders only 16 of 21 clear pairs rightly, so it doesn't predict selectivities. Its 22 activation energies are 30 kJ/mol (51%) too low on average. No molecule tested an oxidation, fluoride's attack on Si, or any bond of Si or Ge but Si–O, and nothing tested HfO₂, ZrO₂, a low-k film or any III–V compound but AlN. For metals, ωB97M-V's barriers are 15 kJ/mol (29%) too low on average for eight exchanges on dissolved Al and Ga. Against nine etch rates of metals' oxides they are 44 (54%) too low, and order only 8 of 14 clear pairs rightly. In our own tests, three new searches in place of the one, with an earlier and less thorough way of following them up, moved 102 barriers by 4 kJ/mol (6%) on average, 13 of them by over 10, and by at most 26. Converging and vibrating the structures again in a triple-zeta basis on every atom moved 21 smaller cases' barriers by 1.2 kJ/mol (1.4%) on average, and by at most 4. The forces leave out the grid's response. Adding it, on a finer grid, moved 34 structures' free energies by 0.3 kJ/mol on average (0.4% of a typical barrier), and by at most 3.", "separate_reactants": {"about": "The zero of every level is the cluster alone at 1 mol/L, and the etchant together with its waters at 1 mol/L, each in the continuum. The cluster's form has OH(In) and OH(In)(In) in place of the named form's O(In)(In) and OH₂(In), since none was found that is clearly lower by ωB97M-V. Its metal has taken up no more water there, so the other levels include any that it then binds.", "cluster": {"centre": "In6", "centre's_charge": 1.7, "centre's_neighbours": [{"atoms": "In6–O5", "group": "OH(In), which leaves", "length_ang": 2.131, "bond_order": 0.41, "charge": -0.91, "hydrogen_bonds_accepted": 0}, {"atoms": "In6–O7", "group": "OH", "length_ang": 2.029, "bond_order": 0.66, "charge": -0.97, "hydrogen_bonds_accepted": 0, "angle_from_the_leaving_atom": 116}, {"atoms": "In6–O8", "group": "OH", "length_ang": 2.073, "bond_order": 0.52, "charge": -0.91, "hydrogen_bonds_accepted": 1, "angle_from_the_leaving_atom": 98}, {"atoms": "In6–F9", "group": "F", "length_ang": 2.057, "bond_order": 0.43, "charge": -0.69, "hydrogen_bonds_accepted": 1, "angle_from_the_leaving_atom": 95}], "highest_filled_eV": -10.816, "lowest_empty_eV": -0.201, "imaginary_modes_counted_as_real_per_cm": ["39i"]}, "etchant_with_its_waters": {"molecules": "H₃PO₄ + 3 H₂O", "highest_filled_eV": -11.023, "imaginary_modes_counted_as_real_per_cm": ["14i"]}}, "mechanism": "binding first: the metal takes a new group, beside its waters or in place of one, and the bond breaks afterwards", "lowest_path_found": [{"point": "the reactants' complex", "molecules": "In₂H₁₅O₉F²⁺ + HPO₄²⁻", "free_energy_at_25_C_kJ_per_mol": {"ωB97M-V": -98.3, "PBE0-D3(BJ)": -93.4, "r²SCAN-D4": -113.5, "LC-ωPBE-D3(BJ)": -100.3, "ωB97M-V in C-PCM": -111.8}, "energy_without_thermal_terms_by_ωB97M-V_kJ_per_mol": -173.4, "centre": "In6", "centre's_charge": 1.63, "centre's_neighbours": [{"atoms": "In6–O5", "group": "OH(In), which leaves", "length_ang": 2.164, "bond_order": 0.36, "charge": -0.89, "hydrogen_bonds_accepted": 0}, {"atoms": "In6–O7", "group": "OH₂", "length_ang": 2.305, "bond_order": 0.25, "charge": -0.71, "hydrogen_bonds_accepted": 0, "angle_from_the_leaving_atom": 86}, {"atoms": "In6–O8", "group": "OH₂", "length_ang": 2.228, "bond_order": 0.3, "charge": -0.74, "hydrogen_bonds_accepted": 0, "angle_from_the_leaving_atom": 93}, {"atoms": "In6–F9", "group": "F", "length_ang": 2.069, "bond_order": 0.44, "charge": -0.72, "hydrogen_bonds_accepted": 0, "angle_from_the_leaving_atom": 169}, {"atoms": "In6–O15", "group": "OH₂", "length_ang": 2.228, "bond_order": 0.31, "charge": -0.75, "hydrogen_bonds_accepted": 0, "angle_from_the_leaving_atom": 84}, {"atoms": "In6–O17", "group": "OH", "length_ang": 2.114, "bond_order": 0.46, "charge": -0.9, "hydrogen_bonds_accepted": 1, "angle_from_the_leaving_atom": 93}]}, {"point": "saddle 1", "what": "Between the two ends of its descents, In6–O14 forms.", "unstable_mode_per_cm": "73i", "that_mode_mostly_changes": ["In6–O14"], "free_energy_at_25_C_kJ_per_mol": {"ωB97M-V": -84.1, "PBE0-D3(BJ)": -74.2, "r²SCAN-D4": -98.1, "LC-ωPBE-D3(BJ)": -82.2, "ωB97M-V in C-PCM": -100.9}, "energy_without_thermal_terms_by_ωB97M-V_kJ_per_mol": -167.0, "centre": "In6", "centre's_charge": 1.64, "centre's_neighbours": [{"atoms": "In6–O5", "group": "OH(In), which leaves", "length_ang": 2.121, "bond_order": 0.42, "charge": -0.89, "hydrogen_bonds_accepted": 0}, {"atoms": "In6–O8", "group": "OH₂", "length_ang": 2.235, "bond_order": 0.3, "charge": -0.74, "hydrogen_bonds_accepted": 0, "angle_from_the_leaving_atom": 138}, {"atoms": "In6–F9", "group": "F", "length_ang": 2.05, "bond_order": 0.46, "charge": -0.71, "hydrogen_bonds_accepted": 0, "angle_from_the_leaving_atom": 110}, {"atoms": "In6–O14", "group": "O(P)", "length_ang": 2.921, "bond_order": 0.08, "charge": -1.01, "hydrogen_bonds_accepted": 2, "angle_from_the_leaving_atom": 81}, {"atoms": "In6–O15", "group": "OH₂", "length_ang": 2.219, "bond_order": 0.32, "charge": -0.75, "hydrogen_bonds_accepted": 0, "angle_from_the_leaving_atom": 89}, {"atoms": "In6–O17", "group": "OH", "length_ang": 2.095, "bond_order": 0.5, "charge": -0.91, "hydrogen_bonds_accepted": 1, "angle_from_the_leaving_atom": 95}], "other_imaginary_modes_counted_as_real_per_cm": ["100i"]}, {"point": "intermediate 1", "what": "an intermediate with the bond whole, and a new group other than water on the metal", "molecules": "In₂H₁₆PO₁₃F", "free_energy_at_25_C_kJ_per_mol": {"ωB97M-V": -128.0, "PBE0-D3(BJ)": -104.8, "r²SCAN-D4": -134.7, "LC-ωPBE-D3(BJ)": -119.1, "ωB97M-V in C-PCM": -152.6}, "energy_without_thermal_terms_by_ωB97M-V_kJ_per_mol": -213.2, "centre": "In6", "centre's_charge": 1.58, "centre's_neighbours": [{"atoms": "In6–O5", "group": "OH(In), which leaves", "length_ang": 2.172, "bond_order": 0.36, "charge": -0.9, "hydrogen_bonds_accepted": 0}, {"atoms": "In6–O7", "group": "OH", "length_ang": 2.125, "bond_order": 0.43, "charge": -0.9, "hydrogen_bonds_accepted": 2, "angle_from_the_leaving_atom": 89}, {"atoms": "In6–F9", "group": "F", "length_ang": 2.064, "bond_order": 0.45, "charge": -0.72, "hydrogen_bonds_accepted": 0, "angle_from_the_leaving_atom": 165}, {"atoms": "In6–O14", "group": "O(P)", "length_ang": 2.161, "bond_order": 0.39, "charge": -1.04, "hydrogen_bonds_accepted": 0, "angle_from_the_leaving_atom": 97}, {"atoms": "In6–O15", "group": "OH₂", "length_ang": 2.31, "bond_order": 0.25, "charge": -0.71, "hydrogen_bonds_accepted": 0, "angle_from_the_leaving_atom": 82}, {"atoms": "In6–O16", "group": "OH₂", "length_ang": 2.293, "bond_order": 0.27, "charge": -0.75, "hydrogen_bonds_accepted": 0, "angle_from_the_leaving_atom": 82}]}, {"point": "saddle 2", "what": "Between the two ends of its descents, In6–O5 breaks.", "unstable_mode_per_cm": "88i", "that_mode_mostly_changes": ["O5–In6"], "free_energy_at_25_C_kJ_per_mol": {"ωB97M-V": -79.8, "PBE0-D3(BJ)": -63.1, "r²SCAN-D4": -90.0, "LC-ωPBE-D3(BJ)": -71.7, "ωB97M-V in C-PCM": -105.6}, "energy_without_thermal_terms_by_ωB97M-V_kJ_per_mol": -171.9, "centre": "In6", "centre's_charge": 1.62, "centre's_neighbours": [{"atoms": "In6–O5", "group": "OH(In), which leaves", "length_ang": 2.776, "bond_order": 0.11, "charge": -0.9, "hydrogen_bonds_accepted": 1}, {"atoms": "In6–O7", "group": "OH", "length_ang": 2.079, "bond_order": 0.49, "charge": -0.89, "hydrogen_bonds_accepted": 2, "angle_from_the_leaving_atom": 79}, {"atoms": "In6–O8", "group": "OH₂", "length_ang": 2.325, "bond_order": 0.26, "charge": -0.74, "hydrogen_bonds_accepted": 0, "angle_from_the_leaving_atom": 122}, {"atoms": "In6–F9", "group": "F", "length_ang": 2.043, "bond_order": 0.47, "charge": -0.71, "hydrogen_bonds_accepted": 0, "angle_from_the_leaving_atom": 148}, {"atoms": "In6–O14", "group": "O(P)", "length_ang": 2.098, "bond_order": 0.46, "charge": -1.03, "hydrogen_bonds_accepted": 0, "angle_from_the_leaving_atom": 74}, {"atoms": "In6–O15", "group": "OH₂", "length_ang": 2.25, "bond_order": 0.29, "charge": -0.74, "hydrogen_bonds_accepted": 0, "angle_from_the_leaving_atom": 59}]}, {"point": "the products' complex", "molecules": "InH₉PO₈F + InH₇O₅", "free_energy_at_25_C_kJ_per_mol": {"ωB97M-V": -91.5, "PBE0-D3(BJ)": -83.0, "r²SCAN-D4": -105.9, "LC-ωPBE-D3(BJ)": -90.6, "ωB97M-V in C-PCM": -103.0}, "energy_without_thermal_terms_by_ωB97M-V_kJ_per_mol": -177.6, "centre": "In6", "centre's_charge": 1.63, "centre's_neighbours": [{"atoms": "In6–O5", "group": "OH₂(In), which leaves", "length_ang": 3.914, "bond_order": 0, "charge": -0.74, "hydrogen_bonds_accepted": 0}, {"atoms": "In6–O7", "group": "OH₂", "length_ang": 2.191, "bond_order": 0.34, "charge": -0.76, "hydrogen_bonds_accepted": 0}, {"atoms": "In6–O8", "group": "OH₂", "length_ang": 2.276, "bond_order": 0.27, "charge": -0.71, "hydrogen_bonds_accepted": 0}, {"atoms": "In6–F9", "group": "F", "length_ang": 2.048, "bond_order": 0.46, "charge": -0.71, "hydrogen_bonds_accepted": 0}, {"atoms": "In6–O14", "group": "O(P)", "length_ang": 2.119, "bond_order": 0.4, "charge": -1.0, "hydrogen_bonds_accepted": 1}, {"atoms": "In6–O15", "group": "OH₂", "length_ang": 2.217, "bond_order": 0.32, "charge": -0.74, "hydrogen_bonds_accepted": 0}, {"atoms": "In6–O16", "group": "OH₂", "length_ang": 2.257, "bond_order": 0.3, "charge": -0.74, "hydrogen_bonds_accepted": 0}], "imaginary_modes_counted_as_real_per_cm": ["45i"]}], "barrier": {"at_25_C_kJ_per_mol": {"ωB97M-V": 48.1, "PBE0-D3(BJ)": 41.7, "r²SCAN-D4": 44.7, "LC-ωPBE-D3(BJ)": 47.4, "ωB97M-V in C-PCM": 49.6}, "range_over_the_methods_kJ_per_mol": 7.9, "that_range_as_percent_of_ωB97M-V's_barrier": 16, "by_ωB97M-V_it_runs": "from intermediate 1 to saddle 2", "its_parts_by_ωB97M-V_kJ_per_mol": {"energy_in_a_vacuum": 14.5, "the_continuum": 26.8, "zero_point_energy": 2.5, "thermal_enthalpy": -4.2, "minus_T_times_entropy": 8.6}, "the_same_rise_by_the_structures'_B3LYP-D4_kJ_per_mol": 43.4}, "rates": [{"celsius": 25, "barrier_by_ωB97M-V_kJ_per_mol": 48.1, "log10_of_the_rate_per_second_with_1_mol_per_L_of_etchant": {"ωB97M-V": 4.4, "PBE0-D3(BJ)": 5.5, "r²SCAN-D4": 5.0, "LC-ωPBE-D3(BJ)": 4.5, "ωB97M-V in C-PCM": 4.1}}, {"celsius": 80, "barrier_by_ωB97M-V_kJ_per_mol": 49.5, "log10_of_the_rate_per_second_with_1_mol_per_L_of_etchant": {"ωB97M-V": 5.5, "PBE0-D3(BJ)": 6.5, "r²SCAN-D4": 6.0, "LC-ωPBE-D3(BJ)": 5.7, "ωB97M-V in C-PCM": 5.3}}, {"celsius": 160, "barrier_by_ωB97M-V_kJ_per_mol": 51.6, "log10_of_the_rate_per_second_with_1_mol_per_L_of_etchant": {"ωB97M-V": 6.7, "PBE0-D3(BJ)": 7.5, "r²SCAN-D4": 7.1, "LC-ωPBE-D3(BJ)": 6.8, "ωB97M-V in C-PCM": 6.5}}], "another_path": {"mechanism": "binding first: the metal takes a new group, beside its waters or in place of one, and the bond breaks afterwards", "points": ["the reactants' complex", "saddle 1", "intermediate 1", {"point": "saddle 3", "what": "Between the two ends of its descents, H26 moves from O12 to O5.", "unstable_mode_per_cm": "590i", "that_mode_mostly_changes": ["O12–H26", "O5–H26"], "free_energy_at_25_C_kJ_per_mol": {"ωB97M-V": -90.4, "PBE0-D3(BJ)": -76.0, "r²SCAN-D4": -105.3, "LC-ωPBE-D3(BJ)": -84.7, "ωB97M-V in C-PCM": -106.5}, "energy_without_thermal_terms_by_ωB97M-V_kJ_per_mol": -161.9, "centre": "In6", "centre's_charge": 1.59, "centre's_neighbours": [{"atoms": "In6–O5", "group": "OH₂(In), which leaves", "length_ang": 2.308, "bond_order": 0.24, "charge": -0.76, "hydrogen_bonds_accepted": 0}, {"atoms": "In6–O7", "group": "OH", "length_ang": 2.103, "bond_order": 0.48, "charge": -0.93, "hydrogen_bonds_accepted": 1, "angle_from_the_leaving_atom": 82}, {"atoms": "In6–O8", "group": "OH₂", "length_ang": 2.229, "bond_order": 0.31, "charge": -0.76, "hydrogen_bonds_accepted": 0, "angle_from_the_leaving_atom": 96}, {"atoms": "In6–F9", "group": "F", "length_ang": 2.066, "bond_order": 0.44, "charge": -0.72, "hydrogen_bonds_accepted": 0, "angle_from_the_leaving_atom": 172}, {"atoms": "In6–O14", "group": "O(P)", "length_ang": 2.155, "bond_order": 0.4, "charge": -1.03, "hydrogen_bonds_accepted": 0, "angle_from_the_leaving_atom": 83}, {"atoms": "In6–O15", "group": "OH₂", "length_ang": 2.304, "bond_order": 0.26, "charge": -0.72, "hydrogen_bonds_accepted": 0, "angle_from_the_leaving_atom": 84}], "other_changing_bonds": [{"atoms": "O5–H26", "length_ang": 1.188, "bond_order": 0.43}, {"atoms": "O12–H26", "length_ang": 1.223, "bond_order": 0.4}]}, {"point": "intermediate 2", "what": "an intermediate with the bond whole, and a new group other than water on the metal", "molecules": "In₂H₁₆PO₁₃F", "free_energy_at_25_C_kJ_per_mol": {"ωB97M-V": -91.2, "PBE0-D3(BJ)": -77.1, "r²SCAN-D4": -104.5, "LC-ωPBE-D3(BJ)": -86.7, "ωB97M-V in C-PCM": -94.3}, "energy_without_thermal_terms_by_ωB97M-V_kJ_per_mol": -173.1, "centre": "In6", "centre's_charge": 1.6, "centre's_neighbours": [{"atoms": "In6–O5", "group": "OH₂(In), which leaves", "length_ang": 2.37, "bond_order": 0.2, "charge": -0.71, "hydrogen_bonds_accepted": 0}, {"atoms": "In6–O7", "group": "OH", "length_ang": 2.096, "bond_order": 0.48, "charge": -0.92, "hydrogen_bonds_accepted": 1, "angle_from_the_leaving_atom": 79}, {"atoms": "In6–F9", "group": "F", "length_ang": 2.064, "bond_order": 0.45, "charge": -0.72, "hydrogen_bonds_accepted": 0, "angle_from_the_leaving_atom": 170}, {"atoms": "In6–O14", "group": "O(P)", "length_ang": 2.115, "bond_order": 0.44, "charge": -1.04, "hydrogen_bonds_accepted": 0, "angle_from_the_leaving_atom": 83}, {"atoms": "In6–O15", "group": "OH₂", "length_ang": 2.249, "bond_order": 0.29, "charge": -0.75, "hydrogen_bonds_accepted": 0, "angle_from_the_leaving_atom": 98}, {"atoms": "In6–O16", "group": "OH₂", "length_ang": 2.299, "bond_order": 0.25, "charge": -0.71, "hydrogen_bonds_accepted": 0, "angle_from_the_leaving_atom": 81}]}, {"point": "saddle 4", "what": "Between the two ends of its descents, In6–O5 breaks.", "unstable_mode_per_cm": "193i", "that_mode_mostly_changes": ["O5–In6"], "free_energy_at_25_C_kJ_per_mol": {"ωB97M-V": -67.4, "PBE0-D3(BJ)": -54.6, "r²SCAN-D4": -76.8, "LC-ωPBE-D3(BJ)": -64.6, "ωB97M-V in C-PCM": -74.6}, "energy_without_thermal_terms_by_ωB97M-V_kJ_per_mol": -147.4, "centre": "In6", "centre's_charge": 1.63, "centre's_neighbours": [{"atoms": "In6–O5", "group": "OH₂(In), which leaves", "length_ang": 3.17, "bond_order": 0.04, "charge": -0.73, "hydrogen_bonds_accepted": 0}, {"atoms": "In6–O7", "group": "OH", "length_ang": 2.076, "bond_order": 0.51, "charge": -0.91, "hydrogen_bonds_accepted": 1, "angle_from_the_leaving_atom": 66}, {"atoms": "In6–F9", "group": "F", "length_ang": 2.041, "bond_order": 0.47, "charge": -0.71, "hydrogen_bonds_accepted": 0, "angle_from_the_leaving_atom": 169}, {"atoms": "In6–O14", "group": "O(P)", "length_ang": 2.066, "bond_order": 0.49, "charge": -1.03, "hydrogen_bonds_accepted": 0, "angle_from_the_leaving_atom": 79}, {"atoms": "In6–O15", "group": "OH₂", "length_ang": 2.229, "bond_order": 0.31, "charge": -0.75, "hydrogen_bonds_accepted": 0, "angle_from_the_leaving_atom": 95}, {"atoms": "In6–O16", "group": "OH₂", "length_ang": 2.294, "bond_order": 0.26, "charge": -0.71, "hydrogen_bonds_accepted": 0, "angle_from_the_leaving_atom": 76}]}, "the products' complex"], "barrier_at_25_C_kJ_per_mol": {"ωB97M-V": 60.6, "PBE0-D3(BJ)": 50.2, "r²SCAN-D4": 57.9, "LC-ωPBE-D3(BJ)": 54.5, "ωB97M-V in C-PCM": 78.0}}, "net_reaction": {"about": "That bond's reaction with the neutral reagent, between separate molecules in the continuum with no explicit water, each at 1 mol/L but for water, which is pure. The form of [OH][In]([OH])(<-[OH2])[O][In]([OH])(<-[OH2])[F] that is used has OH(In) and OH(In)(In) in place of the named form's O(In)(In) and OH₂(In), since none was found that is clearly lower by ωB97M-V. Against eight measured equilibria, ωB97M-V's net reactions are 28 kJ/mol (109%) too favourable for the four in which HF replaces a borate's OH, and 6 (47%) off on average for the rest.", "smiles": "O=P(O)(O)O + [OH][In]([OH])(<-[OH2])[O][In]([OH])(<-[OH2])[F] >> O=P(O)(O)[O][In]([OH])(<-[OH2])[F] + [OH][In]([OH])([OH])<-[OH2]", "free_energy_at_25_C_kJ_per_mol": {"ωB97M-V": -7.0, "PBE0-D3(BJ)": -5.6, "r²SCAN-D4": -1.2, "LC-ωPBE-D3(BJ)": -8.8, "CCSD(T)": -9.0, "ωB97M-V in C-PCM": -4.1}, "energy_without_thermal_terms_by_ωB97M-V_kJ_per_mol": 5.0}, "starts_in_the_search": 10950, "series": ["M(OH)F(H₂O)–OM(OH)₂(H₂O), in which what changes is the element M", "In(OH)F(H₂O)–OIn(OH)₂(H₂O) with each etchant"], "structures_ang": {"the separate cluster": ["O 1.362 -1.189 -1.980", "In 1.583 -0.942 0.025", "O 3.038 -1.439 1.338", "O -0.219 -1.883 0.859", "O 0.842 1.060 0.247", "In -1.129 1.409 -0.484", "O -1.725 3.348 -0.509", "O -2.070 -0.163 0.486", "F -0.717 0.744 -2.386", "H 0.657 -0.564 -2.248", "H 3.899 -1.431 0.889", "H -0.157 -2.095 1.805", "H -1.025 -1.245 0.742", "H -2.484 3.456 0.086", "H -2.840 -0.479 -0.012", "H 0.984 1.413 1.141"], "the reactants' complex": ["O -4.149 -0.077 0.391", "In -2.142 -0.413 0.173", "O -1.742 -0.935 2.278", "O -2.374 -0.202 -2.033", "O -0.579 0.993 0.157", "In 1.207 1.075 1.376", "O 0.660 3.286 1.731", "O 1.779 -1.026 0.909", "F 3.001 1.487 2.320", "O 1.958 0.228 -2.495", "P 1.094 -1.004 -2.675", "O 1.962 -1.912 -3.715", "O -0.260 -0.754 -3.321", "O 0.957 -1.833 -1.381", "O 2.191 1.782 -0.494", "O -1.308 -2.346 -0.385", "O 0.193 0.397 3.103", "H -4.382 -0.107 1.331", "H -0.296 3.453 1.664", "H -2.656 0.686 -2.301", "H -1.506 -0.407 -2.551", "H -2.518 -0.789 2.843", "H 1.505 -1.331 -0.025", "H 2.734 -1.182 0.980", "H 0.922 3.627 2.603", "H 1.511 -2.735 -3.962", "H 3.143 1.922 -0.367", "H -1.150 -2.918 0.384", "H 2.094 1.132 -1.284", "H -0.415 1.302 -0.748", "H -0.385 -2.189 -0.829", "H -0.948 -0.356 2.681", "H -0.103 1.147 3.641"], "saddle 1": ["O -3.857 0.707 0.261", "In -2.024 -0.258 0.292", "O -1.715 -0.292 2.501", "O -1.928 -0.637 -1.898", "O -0.679 1.433 0.170", "In 1.230 1.563 1.084", "O -0.385 -1.759 0.319", "O 3.219 0.558 0.914", "F 1.409 3.347 2.079", "O 2.012 0.919 -2.635", "P 1.681 -0.508 -2.235", "O 2.927 -1.366 -2.838", "O 0.404 -1.070 -2.837", "O 1.707 -0.698 -0.702", "O 1.995 2.587 -0.730", "O -3.282 -2.174 0.475", "O 0.708 0.401 2.748", "H -3.709 1.664 0.238", "H -0.165 -2.055 1.216", "H -2.318 0.089 -2.412", "H -0.981 -0.784 -2.270", "H -2.275 0.352 2.964", "H 3.461 0.062 1.714", "H 2.885 -0.116 0.240", "H 0.475 -1.366 -0.073", "H 2.827 -2.324 -2.711", "H 2.005 1.939 -1.535", "H -4.122 -2.038 0.944", "H 1.429 3.333 -0.983", "H -0.648 1.787 -0.732", "H -2.839 -2.905 0.939", "H -0.728 -0.014 2.673", "H 1.282 -0.377 2.820"], "intermediate 1": ["O -3.968 -0.637 0.396", "In -2.027 0.015 0.161", "O -1.643 0.471 2.340", "O -1.866 -0.454 -2.053", "O -0.155 0.991 -0.094", "In 1.728 0.413 0.819", "O 0.647 -0.682 2.284", "O -2.944 2.079 -0.202", "F 3.588 0.392 1.715", "O 1.800 -0.200 -2.672", "P 1.600 -1.478 -1.877", "O 2.504 -2.659 -2.527", "O 0.190 -2.053 -1.919", "O 2.103 -1.314 -0.424", "O 1.487 2.448 1.884", "O 2.589 1.602 -0.943", "O -0.963 -1.953 0.534", "H -3.963 -1.592 0.559", "H -0.735 0.039 2.515", "H -1.074 -1.077 -2.142", "H -2.637 -0.938 -2.392", "H -2.278 0.033 2.929", "H -2.378 2.682 -0.713", "H -3.799 2.063 -0.664", "H 1.187 -0.960 3.038", "H 3.444 -2.425 -2.594", "H 1.858 2.473 2.782", "H 3.558 1.655 -0.906", "H 0.550 2.685 1.983", "H -0.030 1.266 -1.015", "H 2.369 0.992 -1.720", "H -0.463 -2.140 -0.307", "H -0.279 -1.739 1.225"], "saddle 2": ["O 1.175 0.821 -1.237", "In -1.083 1.094 -1.291", "O -1.109 2.349 -2.928", "O -0.933 2.777 0.214", "O -1.330 -0.255 0.291", "In 0.743 -2.037 0.775", "O 0.810 -1.899 -1.299", "O 2.968 -1.362 0.727", "F 1.325 -3.847 1.519", "O 2.052 1.058 1.308", "P 1.049 0.763 2.418", "O 1.744 1.050 3.849", "O -0.186 1.632 2.416", "O 0.704 -0.756 2.436", "O -1.398 -2.729 0.798", "O -3.380 1.341 -1.297", "O -1.198 -0.824 -2.523", "H 1.286 -0.153 -1.384", "H -0.201 2.473 -3.243", "H -0.309 3.471 -0.051", "H -0.598 2.404 1.096", "H -0.438 -1.381 -2.151", "H 3.349 -1.436 -0.163", "H 2.857 -0.384 0.901", "H 1.415 -2.556 -1.676", "H 2.556 0.536 3.996", "H -1.717 -1.790 0.600", "H -3.761 1.539 -2.169", "H -1.731 -2.966 1.679", "H -1.320 0.227 1.134", "H -3.848 0.550 -0.980", "H -0.998 -0.679 -3.462", "H 1.504 0.971 -0.305"], "the products' complex": ["O 2.259 -0.192 0.115", "In 1.673 1.606 1.052", "O 2.998 2.868 1.986", "O 1.113 2.595 -0.747", "O -0.504 1.747 1.523", "In -1.263 -0.535 -1.565", "O -1.056 1.646 -1.572", "O -3.467 -0.189 -1.113", "F -1.726 -0.605 -3.558", "O -1.463 -2.989 1.182", "P -0.545 -1.812 1.433", "O -0.430 -1.326 2.863", "O 0.901 -2.263 0.908", "O -0.963 -0.590 0.532", "O 0.895 -0.834 -1.975", "O -1.729 -2.739 -1.423", "O 1.484 0.475 3.026", "H 3.223 -0.293 0.077", "H 3.222 3.591 1.381", "H -0.125 2.039 -1.264", "H 1.810 2.492 -1.412", "H -1.262 2.043 -2.433", "H -4.072 -0.763 -1.613", "H -3.676 -0.345 -0.176", "H -1.096 -3.306 -1.893", "H -0.940 2.419 0.975", "H 1.493 -0.536 -1.202", "H -1.673 -2.995 -0.445", "H 1.198 -0.358 -2.765", "H -0.836 0.856 1.179", "H 1.502 -1.484 0.677", "H 0.753 -0.226 3.004", "H 2.300 -0.002 3.243"], "saddle 3": ["O 2.404 -0.255 -0.533", "In 1.463 1.273 0.527", "O 0.889 2.878 1.691", "O 0.986 2.220 -1.463", "O -0.603 0.373 0.390", "In -1.246 -0.731 -1.532", "O -1.238 1.230 -2.292", "O 0.815 -1.168 -2.259", "F -2.084 -1.756 -3.118", "O -2.806 -2.564 1.401", "P -1.188 -2.698 1.184", "O -0.677 -1.452 1.954", "O -0.703 -4.005 1.711", "O -0.954 -2.491 -0.324", "O -3.347 -0.613 -0.594", "O 3.563 2.208 0.729", "O 1.732 -0.111 2.395", "H 2.695 -0.959 0.066", "H -0.061 2.809 1.873", "H 0.891 3.184 -1.401", "H 0.093 1.863 -1.837", "H -1.317 1.221 -3.258", "H 1.009 -0.704 -3.090", "H 1.506 -0.815 -1.564", "H -3.292 -3.370 1.155", "H -0.681 -0.475 1.218", "H -3.561 0.268 -0.242", "H 3.569 3.175 0.827", "H -3.383 -1.224 0.177", "H -1.268 1.051 0.595", "H 4.159 2.013 -0.014", "H 1.649 0.382 3.227", "H 0.987 -0.757 2.398"], "intermediate 2": ["O 1.787 -0.698 -0.222", "In 1.312 1.134 0.682", "O 0.946 2.813 1.817", "O 0.900 2.127 -1.284", "O -0.916 0.530 0.602", "In -1.707 -0.525 -1.368", "O -1.440 1.437 -2.056", "O 3.563 1.597 0.687", "F -2.713 -1.403 -2.942", "O 0.639 -2.882 0.728", "P -0.896 -2.643 1.146", "O -1.400 -3.924 1.735", "O -0.910 -1.432 2.111", "O -1.666 -2.252 -0.149", "O 0.284 -1.098 -2.245", "O -3.723 0.016 -0.405", "O 1.334 -0.076 2.635", "H 2.744 -0.805 -0.337", "H 1.003 3.600 1.254", "H -0.036 1.866 -1.644", "H 1.534 1.863 -1.970", "H -1.526 1.470 -3.021", "H 4.047 1.313 -0.108", "H 3.765 2.542 0.795", "H 1.102 -2.053 0.395", "H -1.022 -0.230 1.329", "H 0.310 -2.045 -2.455", "H -4.352 0.421 -1.025", "H 0.974 -0.955 -1.504", "H -1.495 1.271 0.845", "H -4.182 -0.759 -0.039", "H 1.190 0.475 3.421", "H 0.549 -0.696 2.590"], "saddle 4": ["O 1.729 -0.688 -0.235", "In 1.378 1.127 0.771", "O 1.522 2.831 1.925", "O 0.829 2.162 -1.142", "O -0.825 0.864 0.990", "In -1.749 -0.726 -1.592", "O -1.464 1.307 -1.897", "O 3.647 1.497 0.470", "F -2.670 -1.550 -3.217", "O 0.593 -2.850 0.736", "P -0.947 -2.609 1.130", "O -1.464 -3.901 1.688", "O -0.991 -1.416 2.097", "O -1.693 -2.244 -0.192", "O 0.313 -1.224 -2.278", "O -3.715 -0.161 -0.553", "O 1.352 -0.237 2.641", "H 2.677 -0.855 -0.348", "H 0.701 2.934 2.428", "H -0.077 1.822 -1.493", "H 1.472 2.005 -1.853", "H -1.654 1.525 -2.823", "H 3.994 1.263 -0.408", "H 3.910 2.421 0.619", "H 1.056 -2.021 0.397", "H -1.105 -0.008 1.424", "H 0.957 -0.979 -1.515", "H -4.279 0.448 -1.059", "H 0.574 -0.685 -3.042", "H -1.568 1.372 0.633", "H -4.277 -0.922 -0.330", "H 1.264 0.278 3.459", "H 0.513 -0.780 2.568"]}, "run_times": ["search by a learned potential (OrbMol-v2) plus a model of solvation (33 atoms): 1,127 s on 32 vCPUs (AMD EPYC).", "convergence of saddles, with the descents to their ends, by B3LYP-D4 in C-PCM water, in PySCF, 9 runs (33 atoms): 906 to 1,834 s each on 16 vCPUs (AMD EPYC, Intel Xeon).", "relaxation of the lowest candidates by B3LYP-D4 in C-PCM water, in PySCF, 9 runs (33 atoms): 494 to 2,640 s each on 16 vCPUs (AMD EPYC).", "search by a learned potential (OrbMol-v2) plus a model of solvation, 8 runs (14 to 33 atoms): 52 to 3,120 s each on 16 vCPUs (AMD EPYC, Intel Xeon).", "vibrations by B3LYP-D4 in C-PCM water, in PySCF, 24 runs (33 atoms): 734 to 1,552 s each on 32 vCPUs (AMD EPYC, Intel Xeon).", "def2-TZVPD single points in PySCF, in four functionals in SMD water, and in ωB97M-V also in C-PCM and a vacuum, 16 runs (33 atoms): 779 to 1,667 s each on 16 vCPUs (AMD EPYC, Intel Xeon).", "relaxation of the lowest candidates by B3LYP-D4 in C-PCM water, in PySCF, 3 runs (14 to 16 atoms): 191 to 359 s each on 8 vCPUs (AMD EPYC).", "vibrations by B3LYP-D4 in C-PCM water, in PySCF, 5 runs (14 to 17 atoms): 185 to 314 s each on 16 vCPUs (AMD EPYC).", "def2-TZVPD single points in PySCF, in four functionals in SMD water, and in ωB97M-V also in C-PCM and a vacuum, 7 runs (8 to 17 atoms): 117 to 445 s each on 4 vCPUs (AMD EPYC, Intel Xeon).", "relaxation of the lowest candidates by B3LYP-D4 in C-PCM water, in PySCF, 4 runs (8 to 17 atoms): 66 to 276 s each on 4 vCPUs (AMD EPYC, Intel Xeon).", "search by a learned potential (OrbMol-v2) plus a model of solvation, 2 runs (8 to 10 atoms): 161 to 211 s each on 4 vCPUs (AMD EPYC).", "vibrations by B3LYP-D4 in C-PCM water, in PySCF, 2 runs (8 to 10 atoms): 79 to 196 s each on 4 vCPUs (AMD EPYC)."]}